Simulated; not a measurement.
{"formula": "Li2O", "space_group": "Pnma", "property": "Seebeck coefficient against doping and temperature", "of": {"carriers": "electrons"}, "method": {"name": "Boltzmann equation at a constant relaxation time, on r²SCAN's bands with spin–orbit coupling", "program": "The DFT code and BoltzTraP2 26.3.1"}, "notes": ["BoltzTraP2 interpolated the bands from 186 k-points that symmetry leaves distinct, and misses further points near the edges by about 2 meV.", "Each mass is that of one parabolic band with as many electrons and the same conductivity or Seebeck coefficient.", "The values without an axis are for grains of all orientations side by side.", "While one sign of carrier conducts, the coefficient depends on how the relaxation time changes with energy, and not on its length. The second set of values has scattering in proportion to the density of states, which in doped crystals missed measurements by more, nearly always falling short, and sometimes had the wrong sign.", "The highest power factor is sought among the dopings of 10¹⁷ to 10²¹ per cm³ that give the coefficient the carriers' own sign, and leave the Fermi level within 0.5 eV of the gap.", "Doping only moves the Fermi level in the static crystal's bands, which is crude at 10²¹ per cm³. Phonon drag and polarons are left out, and whether the crystal can be so doped or so heated isn't calculated.", "The remaining notes are on the crystal's structure and ground state.", "The gap in r²SCAN is typically 20 to 30% too narrow, by our tests."], "caution": "Some of these results are doubtful; see the notes after them.", "structure": {"cell": {"a": 5.054, "b": 3.089, "c": 5.813}, "sites": [["Li", "4c", 0.011, 0.25, 0.159], ["Li", "4c", 0.141, 0.25, 0.5799], ["O", "4c", 0.2541, 0.25, 0.9005]], "relaxed_in": "r²SCAN", "starting_structure": "a calculated one from the Materials Cloud three-dimensional crystals database, as copied in the data set Massive Atomic Diversity"}, "values": {"net_doping_per_cm3": [1e+18, 1e+19, 1e+20, 1e+21], "seebeck_coefficient_microvolt_per_K": {"300 K": [-465, -271, -104, -26], "600 K": [-556, -360, -174, -51], "900 K": [-611, -413, -222, -75]}, "seebeck_coefficient_with_scattering_by_density_of_states_microvolt_per_K": {"300 K": [-414, -223, -72, -11], "600 K": [-506, -309, -130, -22], "900 K": [-558, -360, -172, -35]}, "seebeck_coefficient_by_axis_microvolt_per_K": {"a": {"300 K": [-465, -271, -104, -25], "600 K": [-556, -359, -174, -50], "900 K": [-610, -412, -221, -73]}, "b": {"300 K": [-465, -271, -104, -26], "600 K": [-556, -360, -174, -51], "900 K": [-610, -413, -222, -74]}, "c": {"300 K": [-465, -271, -104, -27], "600 K": [-557, -360, -175, -52], "900 K": [-611, -414, -223, -77]}}, "conductivity_over_relaxation_time_1e18_per_ohm_m_s": {"300 K": [0.034, 0.34, 3.3, 28], "600 K": [0.033, 0.33, 3.2, 27], "900 K": [0.032, 0.31, 3.1, 26]}, "conductivity_over_relaxation_time_by_axis_1e18_per_ohm_m_s": {"a": {"300 K": [0.031, 0.31, 3.0, 25], "600 K": [0.03, 0.3, 2.9, 24], "900 K": [0.028, 0.28, 2.8, 23]}, "b": {"300 K": [0.034, 0.34, 3.3, 27], "600 K": [0.033, 0.33, 3.2, 27], "900 K": [0.031, 0.31, 3.1, 26]}, "c": {"300 K": [0.038, 0.37, 3.6, 31], "600 K": [0.036, 0.36, 3.5, 30], "900 K": [0.035, 0.35, 3.4, 30]}}, "fermi_level_above_the_conduction_band_bottom_eV": {"300 K": [-0.08, -0.01, 0.09, 0.4], "600 K": [-0.21, -0.08, 0.06, 0.4], "900 K": [-0.36, -0.18, 0.02, 0.38]}, "conductivity_mass_in_electron_masses": {"300 K": [0.82, 0.83, 0.85, 1.0], "600 K": [0.86, 0.86, 0.88, 1.0], "900 K": [0.89, 0.9, 0.91, 1.1]}, "seebeck_mass_in_electron_masses": {"300 K": [0.8, 0.8, 0.81, 0.86], "600 K": [0.82, 0.82, 0.82, 0.86], "900 K": [0.83, 0.83, 0.83, 0.86]}, "highest_power_factor_over_relaxation_time_1e10_W_per_m_K2_s": {"300 K": 3.7, "600 K": 10, "900 K": 18}, "doping_at_that_power_factor_per_cm3": {"300 K": 7e+19, "600 K": 2e+20, "900 K": 3e+20}, "seebeck_coefficient_at_that_power_factor_microvolt_per_K": {"300 K": -130, "600 K": -134, "900 K": -138}, "gap_of_these_bands_eV": 6.58}, "ground_state": {"method": "r²SCAN", "program": "dft", "energy_above_hull_meV_per_atom": 89, "magnetic_order": "none"}, "notes_on_the_results": {"notes": ["The bands have a gap of 6.58 eV, against a gap of 6.58 eV without spin–orbit coupling.", "Within 0.3 eV of their bottom, the conduction bands have minima at Γ (one valley).", "The remaining notes are on the crystal's structure and ground state.", "The crystal lies 89 meV per atom above another structure of this formula, a measured one (COD 4121514) in space group Fm-3m."], "on_the_method": {"known_error": "In our only tests with gaps over 1 eV in r²SCAN, on three oxides and TiCoSb, whose gaps reach 2.2 eV, it fell short of all 14 measured coefficients, typically by a third."}}, "run_times": {"this_property": ["r²SCAN+SOC single point with band energies, 3 runs (12 atoms, 108 k-points): from 5 s (bands at 15 k-points) to 8 s (bands at 111 k-points) on 16 vCPUs (AMD EPYC), summing to 20 s.", "BoltzTraP2, band interpolation and Boltzmann transport (12 atoms, 10 bands, 186 irreducible k-points): 8 s on 4 vCPUs (Intel Xeon).", "BoltzTraP2, band interpolation and search for valleys (12 atoms, 10 bands, 186 irreducible k-points): 4 s on 4 vCPUs (Intel Xeon).", "Together these used 6.1 vCPU-minutes."]}}